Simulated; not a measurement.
{"formula": "ThPaV2O8", "space_group": "I-4", "property": "band gap", "method": {"name": "HSE06, without phonons or spin–orbit coupling, but for the values that name the coupling", "program": "dft", "known_error": "In our tests on seven magnetic oxides of Ti or V, HSE06's gap was 0.9 to 2.2 eV wider than the measured one."}, "notes": ["The least direct gap is taken within one spin.", "HSE06's band edges were sought on its k-mesh, at points where the ground state's bands lie at or near their edges, and where its own levels pointed to a narrower gap. So a place that symmetry doesn't fix is usually taken from those bands, and is only rough.", "HSE06 can hold up moments and open a false gap in a compound that is really a metal, as many with one d electron or a mixed valence are.", "That is with the moments along c, and is only an estimate, since a magnet's band edges may be other states in the two methods.", "Coordinates of k are in the reciprocal axes of the conventional cell.", "The remaining notes are on the crystal's structure and ground state.", "Few compounds of Pa have been made, so a missing competing phase is likelier than usual.", "r²SCAN+U can choose the wrong magnetic order, or give one to a crystal that really has none."], "structure": {"cell": {"a": 5.19, "c": 11.202}, "sites": [["Th", "2a", 0, 0, 0], ["Pa", "2c", 0, 0.5, 0.25], ["V", "2b", 0, 0, 0.5], ["V", "2d", 0, 0.5, 0.75], ["O", "8g", 0.1641, 0.2502, 0.417], ["O", "8g", 0.1821, 0.7737, 0.829]], "relaxed_in": "r²SCAN+U (U = 1 eV on V)", "starting_structure": "a calculated one from the Alexandria database"}, "values": {"band_gap_eV": 2.14, "gap_type": "indirect", "valence_top_at": "zone-boundary point k = (0.5, 0.5, 0)", "conduction_bottom_at": "Γ", "least_direct_gap_eV": 2.31, "least_direct_gap_at": "near k = (0.25, 0.25, 0)", "band_gap_with_spin_orbit_eV": 2.13, "sizes_of_the_largest_moments_within_atomic_spheres_μB": {"V": 1.48}}, "ground_state": {"method": "r²SCAN+U", "program": "dft", "energy_above_hull_meV_per_atom": 72, "band_gap_eV": 0.75, "band_gap_with_spin_orbit_eV": 0.74, "magnetic_order": "ferromagnetic"}, "notes_on_the_results": {"notes": ["Both edges belong to the majority spin.", "The gap with spin–orbit coupling is HSE06's, less the 0.01 eV that the coupling takes from the gap in r²SCAN+U on this structure."]}, "run_times": {"this_property": ["HSE06 single point with band energies (12 atoms, 4×4×4 k-mesh, bands at 3 k-points, spin-polarised): 1.9 min on 16 vCPUs (Intel Xeon)."]}}